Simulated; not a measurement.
{"formula": "BaZnF4", "space_group": "Cmc2_1", "property": "the elastic constants, and the bulk, shear and Young's moduli, in a hybrid", "method": {"name": "small strains in a hybrid, starting from the crystal as relaxed in HSEsol", "program": "dft", "run_in": "HSEsol", "as_run": ["The DFT code strained the relaxed crystal in HSEsol. Its stresses are corrected for a coarse k-mesh by runs of r²SCAN."], "by_quantity": ["bulk modulus: HSEsol, Hill's mean"], "in_general": "The crystal is strained slightly along each independent direction, in the hybrid that relaxed it and its own magnetic order. Each cell's atoms are relaxed on a coarse k-mesh, and r²SCAN's change of stress on a fine one corrects for that, except in a magnetic or correlated insulator, or where a strain nearly closes r²SCAN's gap. The moduli are Hill's means at 0 K. The DFT code relaxes the crystal and each strained cell's atoms, and gives the stresses. Our own scripts combine them and fit the constants."}, "notes": ["The DFT code strained the relaxed crystal in HSEsol. Its stresses are corrected for a coarse k-mesh by runs of r²SCAN."], "structure": {"cell": {"a": 4.143, "b": 14.508, "c": 5.814}, "sites": [["Ba", "4a", 0, 0.1492, 0], ["Zn", "4a", 0, 0.4141, 0.0433], ["F", "4a", 0, 0.0777, 0.5601], ["F", "4a", 0, 0.3012, 0.2395], ["F", "4a", 0, 0.3343, 0.7713], ["F", "4a", 0, 0.4694, 0.3719]], "relaxed_in": "HSEsol", "starting_structure": "a measured one from the Crystallography Open Database"}, "values": {"bulk_modulus_in_GPa": 65, "shear_modulus_in_GPa": 28, "Young's_modulus_in_GPa": 73}, "notes_on_the_results": {"notes": ["Elastic constants in GPa (atoms relaxed under strains of about 1%, x along a and y in the plane of a and b): C₁₁ = 147, C₁₂ = 46.6, C₁₃ = 71.4, C₂₂ = 77.9, C₂₃ = 38.9, C₃₃ = 87.4, C₄₄ = 20.9, C₅₅ = 45.6, C₆₆ = 29.9.", "A polycrystal, by Hill's mean: bulk modulus 65.0 GPa, shear modulus 27.9 GPa, Young's modulus 73.2 GPa, Poisson's ratio 0.31.", "Held at the hybrid's lattice and not its own, and with its atoms relaxed, r²SCAN gives a bulk modulus of 65.8 GPa and a shear modulus of 28.4 GPa."]}, "run_times": {"this_calculation": ["r²SCAN relaxation in a fixed cell for the elastic constants, 7 runs (12 atoms, 135 k-points): from 24 s to 53 s (both of those: 6 steps) on 16 vCPUs (AMD EPYC), summing to 4.2 min.", "HSEsol relaxation in a fixed cell for the elastic constants, 6 runs (12 atoms, 36 k-points): from 1.7 min (5 steps) to 4.3 min (7 steps) on 16 vCPUs, summing to 16 min.", "r²SCAN single point for the elastic constants, 12 runs (12 atoms): from 7 s (36 k-points) to 23 s (135 k-points) on 4 vCPUs (Intel Xeon), summing to 3.0 min.", "Together these used 5.5 vCPU-hours."]}}